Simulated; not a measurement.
{"material": "GaS on WSeTe", "family": "stacked monolayers of unlike semiconductors", "design": {"first": "WSeTe", "second": "GaS"}, "what": "The band offsets of one monolayer on another. The barrier for an electron is the second sheet's conduction edge less the first's, and for a hole the first's valence edge less the second's. Where a sheet's two faces are of different elements, the one named last faces the other sheet. A polar sheet's free structure may be given either way up. No sheet's stability was tested. Structures are Cartesian, in Å.", "method": "Each free sheet is relaxed in r²SCAN+rVV10 within its structure type, after a rough relaxation in PBEsol. Its band edges against the vacuum are HSE06's, with r²SCAN's shift by spin–orbit coupling. A slightly strained common cell, relaxed in r²SCAN+rVV10, adds the dipole that joining makes. It stands for a twisted or incommensurate stack, on which the spacing and binding depend. The sheets' mixing of states and screening of each other are left out, as are excitons, and an alloy is one ordered cell. All is in VASP, without spin polarisation.", "check_against_measurements": {"summary": "No barrier for electrons was scored against a measurement in this family. Five between dichalcogenides of Mo, W or Pt were missed by 0.07 eV on average (Baranowski 2017, Li 2021, Catanzaro 2023, Zhao 2024, Zhang 2025). The one that was found for another sheet, from MoS₂ into BN, is converted from two measurements for holes that disagree (Xing 2020, Huberich 2026), and the calculation is 1.3 eV under their mean. The barrier for holes failed its check, mostly through doubtful measurements that it missed by up to 2.8 eV, as from WSe₂ into SnS₂ (Zribi 2019). It was 0.4 to 0.5 eV too small into BN from three dichalcogenides (Ulstrup 2019, Sushko 2020, Magorrian 2022), and 0.4 too large from MoSe₂ into PbI₂ (Xiao 2020). From WS₂ into GaS it is 0.97 eV, against 0.58 for stoichiometric GaS and 0.92 for a sulphur-poor film (Lu 2021). The least change below is a guess from those misses. No binding energy was checked.", "properties": {"barrier for electrons": {"bar": "unchecked", "least_change_taken_as_resolved": "0.6 eV"}}, "failed": {"barrier for holes": "an error in a change of 1.12 eV, against a bar of 0.35 and 1.07 for predicting no change, mostly through three doubtful measurements among nine"}}, "caution": "Some of these results are doubtful; see the notes after them.", "first": {"name": "WSeTe", "formula": "WTeSe", "structure_type": "trigonal prisms, like MoS₂", "edges_against_the_facing_vacuum_eV": {"r2SCAN": {"valence": -4.731, "conduction": -3.255}, "HSE06": {"valence": -4.903, "conduction": -3.104}, "HSE06_with_spin_orbit_shift": {"valence": -4.648, "conduction": -3.154}}, "edges_in_this_cell's_zone": ["K", "K"], "gap_eV": 1.493, "least_direct_gap_eV": 1.493, "vacuum_rise_from_far_to_facing_side_eV": -0.772, "before_relaxing": {"symbols": ["Se", "W", "Te"], "cell": [[3.3667, 0.0, 0.0], [-1.68335, 2.915648, 0.0], [0.0, 0.0, 17.626594]], "positions": [[-0.0, 1.943765, 7.0], [0.0, 0.0, 8.681272], [-0.0, 1.943765, 10.626594]]}, "relaxed": {"symbols": ["Se", "W", "Te"], "cell": [[3.420132, 0.0, 0.0], [-1.710066, 2.961921, 0.0], [0.0, 0.0, 17.471381]], "positions": [[-0.0, 1.974614, 7.0], [-0.0, 0.0, 8.614194], [-0.0, 1.974614, 10.471381]]}}, "second": {"name": "GaS", "formula": "GaS", "structure_type": "like GaSe, with pairs of bonded cations", "edges_against_the_facing_vacuum_eV": {"r2SCAN": {"valence": -6.477, "conduction": -3.628}, "HSE06": {"valence": -6.811, "conduction": -3.51}, "HSE06_with_spin_orbit_shift": {"valence": -6.807, "conduction": -3.509}}, "edges_in_this_cell's_zone": ["0.34 Å⁻¹ from Γ", "M"], "gap_eV": 3.297, "least_direct_gap_eV": 3.82, "vacuum_rise_from_far_to_facing_side_eV": 0.0, "before_relaxing": {"symbols": ["S", "Ga", "Ga", "S"], "cell": [[3.4958, 0.0, 0.0], [-1.7479, 3.027452, 0.0], [0.0, 0.0, 18.517846]], "positions": [[0.0, 2.018301, 7.0], [0.0, 0.0, 8.038923], [0.0, 0.0, 10.478923], [0.0, 2.018301, 11.517846]]}, "relaxed": {"symbols": ["S", "Ga", "Ga", "S"], "cell": [[3.574396, 0.0, 0.0], [-1.787198, 3.095518, 0.0], [0.0, 0.0, 18.595889]], "positions": [[-0.0, 2.063679, 7.0], [-0.0, 0.0, 8.078039], [-0.0, 0.0, 10.51785], [-0.0, 2.063679, 11.595889]]}}, "alignment": "type II, with electrons in GaS and holes in WSeTe, 1.14 eV apart", "barriers_from_first_into_second_eV": {"electron": -0.351, "hole": 2.155}, "stack": {"principal_strains": [[0.0021, 0.0021], [-0.002, -0.002]], "spacing_A": 3.743, "rigid_binding_meV_per_A2": 14.79, "rise_of_second_sheet_by_the_dipole_eV": 0.004, "before_relaxing": {"symbols": ["Se", "W", "Te", "Se", "W", "Te", "Se", "W", "Te", "Se", "W", "Te", "Se", "W", "Te", "Se", "W", "Te", "Se", "W", "Te", "Se", "W", "Te", "Se", "W", "Te", "Se", "W", "Te", "Se", "W", "Te", "Se", "W", "Te", "Se", "W", "Te", "S", "Ga", "Ga", "S", "S", "Ga", "Ga", "S", "S", "Ga", "Ga", "S", "S", "Ga", "Ga", "S", "S", "Ga", "Ga", "S", "S", "Ga", "Ga", "S", "S", "Ga", "Ga", "S", "S", "Ga", "Ga", "S", "S", "Ga", "Ga", "S", "S", "Ga", "Ga", "S", "S", "Ga", "Ga", "S", "S", "Ga", "Ga", "S"], "cell": [[12.356792, 0.0, 0.0], [-6.178395, 10.701296, 0.0], [0.0, 0.0, 25.55927]], "positions": [[-1.901044, 7.682982, 7.0], [-3.802089, 8.231766, 8.614194], [-1.901044, 7.682982, 10.471381], [1.425784, 8.506158, 7.0], [-0.475261, 9.054943, 8.614194], [1.425784, 8.506158, 10.471381], [4.752613, 9.329335, 7.0], [2.851568, 9.878119, 8.614194], [4.752613, 9.329335, 10.471381], [0.475262, 5.213452, 7.0], [-1.425783, 5.762236, 8.614194], [0.475262, 5.213452, 10.471381], [3.80209, 6.036629, 7.0], [1.901045, 6.585413, 8.614194], [3.80209, 6.036629, 10.471381], [7.128919, 6.859805, 7.0], [5.227874, 7.40859, 8.614194], [7.128919, 6.859805, 10.471381], [2.851567, 2.743922, 7.0], [0.950523, 3.292706, 8.614194], [2.851567, 2.743922, 10.471381], [6.178396, 3.567099, 7.0], [4.277351, 4.115883, 8.614194], [6.178396, 3.567099, 10.471381], [9.505225, 4.390275, 7.0], [7.60418, 4.93906, 8.614194], [9.505225, 4.390275, 10.471381], [-4.27735, 10.152512, 7.0], [0.0, 0.0, 8.614194], [-4.27735, 10.152512, 10.471381], [5.227873, 0.274392, 7.0], [3.326829, 0.823177, 8.614194], [5.227873, 0.274392, 10.471381], [8.554702, 1.097569, 7.0], [6.653657, 1.646353, 8.614194], [8.554702, 1.097569, 10.471381], [-0.475261, 1.920745, 7.0], [9.980486, 2.46953, 8.614194], [-0.475261, 1.920745, 10.471381], [8.547861, 0.17, 18.55927], [9.577594, 1.953549, 17.481231], [9.577594, 1.953549, 15.04142], [8.547861, 0.17, 13.963381], [5.458663, 5.520648, 18.55927], [6.488396, 7.304197, 17.481231], [6.488396, 7.304197, 15.04142], [5.458663, 5.520648, 13.963381], [5.458663, 1.953549, 18.55927], [6.488396, 3.737099, 17.481231], [6.488396, 3.737099, 15.04142], [5.458663, 1.953549, 13.963381], [-0.719732, 9.087746, 18.55927], [6.488396, 0.17, 17.481231], [6.488396, 0.17, 15.04142], [-0.719732, 9.087746, 13.963381], [2.369466, 7.304197, 18.55927], [3.399198, 9.087747, 17.481231], [3.399198, 9.087747, 15.04142], [2.369466, 7.304197, 13.963381], [2.369465, 3.737098, 18.55927], [3.399198, 5.520648, 17.481231], [3.399198, 5.520648, 15.04142], [2.369465, 3.737098, 13.963381], [2.369465, 0.17, 18.55927], [3.399198, 1.953549, 17.481231], [3.399198, 1.953549, 15.04142], [2.369465, 0.17, 13.963381], [-0.719733, 5.520648, 18.55927], [0.31, 7.304197, 17.481231], [0.31, 7.304197, 15.04142], [-0.719733, 5.520648, 13.963381], [-0.719733, 1.953549, 18.55927], [0.31, 3.737099, 17.481231], [0.31, 3.737099, 15.04142], [-0.719733, 1.953549, 13.963381], [5.458664, 9.087746, 18.55927], [0.31, 0.17, 17.481231], [0.31, 0.17, 15.04142], [5.458664, 9.087746, 13.963381], [-3.80893, 7.304197, 18.55927], [-2.779197, 9.087747, 17.481231], [-2.779197, 9.087747, 15.04142], [-3.80893, 7.304197, 13.963381], [8.547861, 3.737098, 18.55927], [-2.779198, 5.520648, 17.481231], [-2.779198, 5.520648, 15.04142], [8.547861, 3.737098, 13.963381]]}, "relaxed": {"symbols": ["Se", "W", "Te", "Se", "W", "Te", "Se", "W", "Te", "Se", "W", "Te", "Se", "W", "Te", "Se", "W", "Te", "Se", "W", "Te", "Se", "W", "Te", "Se", "W", "Te", "Se", "W", "Te", "Se", "W", "Te", "Se", "W", "Te", "Se", "W", "Te", "S", "Ga", "Ga", "S", "S", "Ga", "Ga", "S", "S", "Ga", "Ga", "S", "S", "Ga", "Ga", "S", "S", "Ga", "Ga", "S", "S", "Ga", "Ga", "S", "S", "Ga", "Ga", "S", "S", "Ga", "Ga", "S", "S", "Ga", "Ga", "S", "S", "Ga", "Ga", "S", "S", "Ga", "Ga", "S", "S", "Ga", "Ga", "S"], "cell": [[12.356792, 0.0, 0.0], [-6.178395, 10.701296, 0.0], [0.0, 0.0, 25.809392]], "positions": [[-1.900917, 7.683049, 7.000655], [-3.802153, 8.230869, 8.612451], [-1.90063, 7.682339, 10.470734], [1.425763, 8.505933, 7.00059], [-0.475464, 9.055138, 8.613277], [1.424601, 8.507462, 10.470101], [4.752716, 9.329398, 7.00021], [2.850596, 9.878492, 8.611781], [4.750035, 9.33049, 10.465704], [0.475169, 5.213522, 7.00045], [-1.425416, 5.762283, 8.612875], [0.477383, 5.213267, 10.468782], [3.802254, 6.036485, 7.000474], [1.901421, 6.585473, 8.61314], [3.801388, 6.036749, 10.470042], [7.129181, 6.859521, 7.000664], [5.227249, 7.408199, 8.612531], [7.127626, 6.859819, 10.469461], [2.851646, 2.744269, 7.000519], [0.951341, 3.292799, 8.611301], [2.8524, 2.741205, 10.467774], [6.178363, 3.567134, 7.000614], [4.277472, 4.115862, 8.613362], [6.178964, 3.567424, 10.470472], [9.505049, 4.390246, 7.000335], [7.604348, 4.939201, 8.613298], [9.507586, 4.391423, 10.468231], [-4.277632, 10.152475, 7.000306], [-0.000311, -0.000442, 8.610513], [-4.278947, 10.150141, 10.466517], [5.227828, 0.274554, 7.000547], [3.327084, 0.822467, 8.612232], [5.227275, 0.273557, 10.470199], [8.554272, 1.097432, 7.000456], [6.653311, 1.646578, 8.613054], [8.554912, 1.100116, 10.466837], [-0.475197, 1.920458, 7.0], [9.980577, 2.470277, 8.611131], [-0.474059, 1.920418, 10.463315], [8.547624, 0.169944, 18.809014], [9.578194, 1.953082, 17.728305], [9.57748, 1.953352, 15.293236], [8.548311, 0.167214, 14.212376], [5.458388, 5.520783, 18.809306], [6.489289, 7.303445, 17.728148], [6.489136, 7.303672, 15.292789], [5.459135, 5.520523, 14.209379], [5.459355, 1.954531, 18.809078], [6.489472, 3.738128, 17.728139], [6.488756, 3.737522, 15.292665], [5.459056, 1.954303, 14.209216], [-0.719203, 9.086777, 18.809215], [6.486394, 0.169964, 17.728904], [6.486039, 0.169437, 15.292109], [-0.719045, 9.087133, 14.208126], [2.369969, 7.305236, 18.808963], [3.400585, 9.088424, 17.728384], [3.399348, 9.087949, 15.292749], [2.370086, 7.303234, 14.209267], [2.369834, 3.73618, 18.809374], [3.397426, 5.520391, 17.728729], [3.397247, 5.520738, 15.29249], [2.368534, 3.738373, 14.211183], [2.369307, 0.17016, 18.809006], [3.400242, 1.953423, 17.728189], [3.399817, 1.953389, 15.292814], [2.371142, 0.172658, 14.21285], [-0.720109, 5.520836, 18.809007], [0.310917, 7.30364, 17.728319], [0.310259, 7.304268, 15.291855], [-0.722449, 5.521051, 14.210329], [-0.719154, 1.954642, 18.808819], [0.311228, 3.738166, 17.728408], [0.310628, 3.738298, 15.292978], [-0.720823, 1.953985, 14.215728], [5.459165, 9.086932, 18.809262], [0.30812, 0.169799, 17.729007], [0.30837, 0.169561, 15.29328], [5.461214, 9.086255, 14.213269], [-3.808215, 7.305426, 18.808979], [-2.777963, 9.088775, 17.728412], [-2.778163, 9.087921, 15.292138], [-3.808119, 7.305297, 14.209335], [8.548359, 3.736167, 18.809392], [-2.781525, 5.520393, 17.728865], [-2.780975, 5.52066, 15.292285], [8.546084, 3.735319, 14.210927]]}}, "notes_on_the_results": {"warnings": ["One barrier is too near zero for this method to settle the type of alignment."]}, "run_times": ["r²SCAN+rVV10 relaxation of a free sheet in VASP, on 9×9 k-points, 2 runs (3 to 4 atoms): 325 to 364 s each on 16 vCPUs (AMD EPYC, Intel Xeon).", "r²SCAN and HSE06 bands of a free sheet in VASP, on 18×18 k-points, 2 runs (3 to 4 atoms): 241 to 616 s each on 16 vCPUs (AMD EPYC, Intel Xeon).", "r²SCAN bands of a free sheet with spin–orbit coupling in VASP, on 36×36 k-points, 2 runs (3 to 4 atoms): 333 to 1,015 s each on 16 vCPUs (AMD EPYC).", "r²SCAN+rVV10 search for the stack's spacing in VASP, on 2×2 k-points (87 atoms): 13,880 s on 60 vCPUs (AMD EPYC).", "r²SCAN+rVV10 relaxation of the stack in VASP, on 2×2 k-points (87 atoms): 1,816 s on 60 vCPUs (AMD EPYC).", "r²SCAN+rVV10 energy and dipole of the stack in VASP, on 2×2 k-points (87 atoms): 1,257 s on 60 vCPUs (AMD EPYC).", "r²SCAN+rVV10 energy and dipole of the stack's lower sheet in VASP, on 2×2 k-points (39 atoms): 1,331 s on 60 vCPUs (AMD EPYC).", "r²SCAN+rVV10 energy and dipole of the stack's upper sheet in VASP, on 2×2 k-points (48 atoms): 5,775 s on 60 vCPUs (AMD EPYC)."]}